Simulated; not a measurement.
{"series": "Binding of L, with a charge of −2, to give Cu(II) with 2 × L, at a net charge of −2", "what_changes": "the ligand L", "about": "These values are gathered from the members' own records, and the series may have further members that aren't given here. A pair of members is compared in the methods that have both. The methods disagree on it if two put it in opposite orders, each by more than any stated margin, and it's otherwise too close to tell if one is within that margin. Signs are counted likewise. A percentage is null where the mean size is within the margin. Agreement between methods doesn't show that they're right.", "quantities": [{"quantity": "log₁₀ K of binding, with 12 outer waters", "methods_and_checks": ["Single points in def2-TZVPD and SMD water, with any CCSD(T) in a local approximation (DLPNO) and near its basis limit, on B3LYP-D4's structures and vibrations of the lowest forms that a learned potential proposed, at 25 °C. Any CCSD(T) has ωB97M-V's outer waters. All methods share their arrangements, which scatter by about 6 kJ/mol a solute, so small differences between members may be chance. Against 553 binding constants that were measured, or follow from measured constants, ωB97M-V's values with 12 outer waters were 2.5 powers of ten off on average (50% of their mean size), with a mean error of +1.8. The other methods' average misses were: PBE0-D3(BJ) 3.3, r²SCAN-D4 2.9, CCSD(T) 2.5 (on 131). Between like-charged cases that differ only in the ion or the ligand, the 2741 changes were off by 67% of their measured mean size, and 92% of the 1754 of a power of ten or more had the right sign. Within one oxidation state, the 2708 changes were off by 67% of their measured mean size, and 92% of the 1736 of a power of ten or more had the right sign. The check of ωB97M-V, whose marks were 2 powers of ten, 50% and 85%, was missed."], "members": [{"member": "catecholate, as C₆H₄O₂²⁻", "note": "[Cu(C₆H₄O₂)(H₂O)₂] + C₆H₄O₂²⁻ ⇌ [Cu(C₆H₄O₂)₂]²⁻ + 2 H₂O. Its record lists a doubt.", "ωB97M-V": 16.9, "PBE0-D3(BJ)": 15.3, "r²SCAN-D4": 14.0}, {"member": "malonate, as C₃H₂O₄²⁻", "note": "[Cu(C₃H₂O₄)(H₂O)₃] + C₃H₂O₄²⁻ ⇌ [Cu(C₃H₂O₄)₂(H₂O)]²⁻ + 2 H₂O.", "ωB97M-V": 0.8, "PBE0-D3(BJ)": 1.6, "r²SCAN-D4": 1.3}, {"member": "oxalate, as C₂O₄²⁻", "note": "[Cu(C₂O₄)(H₂O)₄] + C₂O₄²⁻ ⇌ [Cu(C₂O₄)₂(H₂O)]²⁻ + 3 H₂O.", "ωB97M-V": 3.8, "PBE0-D3(BJ)": 5.8, "r²SCAN-D4": 4.9}, {"member": "sulfate, as SO₄²⁻", "note": "[Cu(SO₄)(H₂O)₅] + SO₄²⁻ ⇌ [Cu(SO₄)₂(H₂O)₄]²⁻ + H₂O.", "ωB97M-V": 0.8, "PBE0-D3(BJ)": 2.5, "r²SCAN-D4": 2.1}], "agreement": {"margin": 0.5, "all methods": {"on_each_member's_sign": {"agree": 4, "disagree": 0}, "on_each_pair's_order": {"agree": 5, "disagree": 0, "too_close_to_tell": 1}}, "PBE0-D3(BJ) against ωB97M-V": {"on_each_member's_sign": {"agree": 4, "disagree": 0}, "on_each_pair's_order": {"agree": 5, "disagree": 0, "too_close_to_tell": 1}, "mean_difference": 0.725, "mean_absolute_difference_as_percent_of_the_mean_size": 27.4, "mean_absolute_difference_in_changes_between_members_as_percent_of_their_mean_size": 22.8}, "r²SCAN-D4 against ωB97M-V": {"on_each_member's_sign": {"agree": 4, "disagree": 0}, "on_each_pair's_order": {"agree": 5, "disagree": 0, "too_close_to_tell": 1}, "mean_difference": 0.0, "mean_absolute_difference_as_percent_of_the_mean_size": 26.0, "mean_absolute_difference_in_changes_between_members_as_percent_of_their_mean_size": 25.7}}}, {"quantity": "log₁₀ K of binding, with no outer waters", "methods_and_checks": ["Single points in def2-TZVPD and SMD water, with any CCSD(T) in a local approximation (DLPNO) and near its basis limit, on B3LYP-D4's structures and vibrations of the lowest forms that a learned potential proposed, at 25 °C. Each species' form was chosen by ωB97M-V, allowing for outer waters, and so needn't be its lowest without them, or in another method. Against 553 binding constants that were measured, or follow from measured constants, ωB97M-V's values with no outer waters were 9.3 powers of ten off on average (185% of their mean size), with a mean error of +9.3. The other methods' average misses were: PBE0-D3(BJ) 10.0, r²SCAN-D4 10.1, LC-ωPBE-D3(BJ) 10.4, CCSD(T) 9.1 (on 188). Between like-charged cases that differ only in the ion or the ligand, the 2741 changes were off by 121% of their measured mean size, and 93% of the 1754 of a power of ten or more had the right sign. Within one oxidation state, the 2708 changes were off by 120% of their measured mean size, and 93% of the 1736 of a power of ten or more had the right sign. The check of ωB97M-V, whose marks were 2 powers of ten, 50% and 85%, was missed."], "members": [{"member": "catecholate, as C₆H₄O₂²⁻", "note": "[Cu(C₆H₄O₂)(H₂O)₂] + C₆H₄O₂²⁻ ⇌ [Cu(C₆H₄O₂)₂]²⁻ + 2 H₂O. For [Cu(C₆H₄O₂)(H₂O)₂]: Its C₆H₄O₂ has a spin population of 1.0 in ωB97M-V, and so is largely a radical. The centre's oxidation state is only formal. Its record lists a doubt.", "ωB97M-V": 28.2, "PBE0-D3(BJ)": 28.7, "r²SCAN-D4": 28.2, "LC-ωPBE-D3(BJ)": 27.9}, {"member": "malonate, as C₃H₂O₄²⁻", "note": "[Cu(C₃H₂O₄)(H₂O)₃] + C₃H₂O₄²⁻ ⇌ [Cu(C₃H₂O₄)₂(H₂O)]²⁻ + 2 H₂O.", "ωB97M-V": 12.3, "PBE0-D3(BJ)": 12.6, "r²SCAN-D4": 13.4, "LC-ωPBE-D3(BJ)": 13.0}, {"member": "oxalate, as C₂O₄²⁻", "note": "[Cu(C₂O₄)(H₂O)₄] + C₂O₄²⁻ ⇌ [Cu(C₂O₄)₂(H₂O)]²⁻ + 3 H₂O.", "ωB97M-V": 14.2, "PBE0-D3(BJ)": 14.7, "r²SCAN-D4": 15.0, "LC-ωPBE-D3(BJ)": 15.8}, {"member": "sulfate, as SO₄²⁻", "note": "[Cu(SO₄)(H₂O)₅] + SO₄²⁻ ⇌ [Cu(SO₄)₂(H₂O)₄]²⁻ + H₂O.", "ωB97M-V": 8.2, "PBE0-D3(BJ)": 9.1, "r²SCAN-D4": 9.9, "LC-ωPBE-D3(BJ)": 8.4}], "agreement": {"margin": 0.5, "all methods": {"on_each_member's_sign": {"agree": 4, "disagree": 0}, "on_each_pair's_order": {"agree": 6, "disagree": 0}}, "PBE0-D3(BJ) against ωB97M-V": {"on_each_member's_sign": {"agree": 4, "disagree": 0}, "on_each_pair's_order": {"agree": 6, "disagree": 0}, "mean_difference": 0.55, "mean_absolute_difference_as_percent_of_the_mean_size": 3.5, "mean_absolute_difference_in_changes_between_members_as_percent_of_their_mean_size": 2.9}, "r²SCAN-D4 against ωB97M-V": {"on_each_member's_sign": {"agree": 4, "disagree": 0}, "on_each_pair's_order": {"agree": 6, "disagree": 0}, "mean_difference": 0.9, "mean_absolute_difference_as_percent_of_the_mean_size": 5.7, "mean_absolute_difference_in_changes_between_members_as_percent_of_their_mean_size": 8.7}, "LC-ωPBE-D3(BJ) against ωB97M-V": {"on_each_member's_sign": {"agree": 4, "disagree": 0}, "on_each_pair's_order": {"agree": 6, "disagree": 0}, "mean_difference": 0.55, "mean_absolute_difference_as_percent_of_the_mean_size": 4.5, "mean_absolute_difference_in_changes_between_members_as_percent_of_their_mean_size": 10.0}}}, {"quantity": "the product's shortest bond from the centre to that ligand, in Å", "methods_and_checks": ["B3LYP-D4 in C-PCM water, with no outer waters. Each species' form was chosen by ωB97M-V, allowing for outer waters, and so needn't be its lowest without them, or in another method."], "members": [{"member": "catecholate, as C₆H₄O₂²⁻", "note": "In [Cu(C₆H₄O₂)₂]²⁻.", "B3LYP-D4": 1.954}, {"member": "malonate, as C₃H₂O₄²⁻", "note": "In [Cu(C₃H₂O₄)₂(H₂O)]²⁻.", "B3LYP-D4": 1.972}, {"member": "oxalate, as C₂O₄²⁻", "note": "In [Cu(C₂O₄)₂(H₂O)]²⁻.", "B3LYP-D4": 1.974}, {"member": "sulfate, as SO₄²⁻", "note": "In [Cu(SO₄)₂(H₂O)₄]²⁻.", "B3LYP-D4": 1.983}]}]}